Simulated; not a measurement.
{"fragment": "tailed-C7", "formula": "C7", "abbreviations": {"tailed-C7": "a ring of six bare carbon atoms with a seventh on it, C7"}, "face": "Ru(0001)", "about": "Part of a survey of atoms and small clusters of C, B, Si and P, some with N or O, which a precursor or co-reactant might leave in the thermal atomic layer deposition of Ru on itself. The slab was cut from the crystal at rev-vdW-DF2's lattice (a = 2.711, c = 4.276 Å), and is 6.4 Å thick, with its lowest 50% of atoms held. In rev-vdW-DF2's tests of this slab with Cl, CO and an adatom, a finer k-mesh than the energies' moved an energy of adsorption by up to 0.01 eV (0.5%), a wider cell (where the site was the same) by 0.01 eV (0.6%), and more held layers by 0.07 eV (3.3%), where the percentages are of those energies' mean size.", "method": "Plane-wave PAW DFT. rev-vdW-DF2 made the structures and vibrations, from starts that learned potentials proposed, and r²SCAN+rVV10, optB88-vdW and RPBE are single points on those structures. optB88-vdW is close kin to rev-vdW-DF2, so their agreement shows little, and RPBE has no dispersion, so it binds large fragments too weakly. A star marks what is adsorbed. Each fragment is alone in its cell on a clean face, where a film that grows is crowded and rough. Energies are electronic, with no zero-point energy unless they say so. The slab is Ru64, with its lowest 32 atoms held, in a cell of 1.02 nm² by 22.5 Å, with a dipole correction. Its k-mesh is 2×2 shifted for structures and 3×3 shifted for energies, which are extrapolated from a Gaussian smearing of 0.2 eV. Each energy had a search for lower electronic states. rev-vdW-DF2's also tested for a magnet, and the other methods have spin only where it found one. Free molecules and solids were relaxed in rev-vdW-DF2 too, in cells and meshes of their own, and each method has one cutoff for them and the slab. Atoms count as bonded within 1.22 times the sum of their covalent radii plus 0.1 Å, and hollows of different stacking aren't told apart. Wavenumbers are with the slab held still, so by the reduced mass the stretch of a bond to one of its atoms is too low, by up to about half where that atom is much the lighter.", "search": "The learned potential PET-MAD relaxed 112 starts, which were made by docking it at random sites. It then tried 96 changes to the lowest. Another learned potential relaxed 144 more starts. DFT relaxed 5 of the proposed structures.", "known_errors": ["Against 9 binding energies of H, O and small molecules on Ru, Rh and Ir, derived from measurements, the mean absolute error was 0.33 eV (29% of the mean size) in rev-vdW-DF2, 0.49 (43%) in r²SCAN+rVV10, 0.33 (29%) in optB88-vdW and 0.29 (25%) in RPBE. In rev-vdW-DF2, all of them were too strong. RPBE's error is mostly that of NH₃ and two alkanes, which it binds too weakly or not at all. In rev-vdW-DF2, 7 differences between them of over 0.2 eV (0.61 on average) were 25% off, and 100% had the right sign. So rev-vdW-DF2 missed our pass mark (0.2 eV and 25%, with differences under 50% off and 85% right in sign). Trends between faces are barely tested. No measured case had a halogen, a precursor or a large ligand, or was on Mo or a compound.", "No measured case had B, Si, P, a bare cluster or a C–C scission, and the error in an energy of formation grows with each atom.", "A random 75 early fragments were searched again, about three times as hard and from another seed. In rev-vdW-DF2 that found a state over 0.1 eV lower (3% of a mean formation energy) in 6 of them, by at most 0.8 eV. The larger ones among them had had about 50 to 65 starts on PET-MAD, where later ones have 112."], "first_starts_that_became_something_else_on_PET-MAD": {"cyclo[CCCCCCC]*": 7}, "formation_energy_eV": {"reaction": "7 CH4(g) → tailed-C7* + 14 H2(g)", "rev-vdW-DF2": 11.87, "r²SCAN+rVV10": 13.04, "optB88-vdW": 12.23, "RPBE": 14.23, "range": "2.36 eV, 18% of their mean size (1.17 eV without RPBE)", "signs": "agree"}, "formation_energy_per_atom_eV": {"rev-vdW-DF2": 1.7, "r²SCAN+rVV10": 1.86, "optB88-vdW": 1.75, "RPBE": 2.03}, "in_rev-vdW-DF2": {"bonded": "C to 3 Ru; C to 2 Ru (×6)", "bonds_to_the_slab_Å": {"C1–Ru(s)": [1.96, 2.09, 2.2], "C2–Ru(s)": [2.38, 2.48], "C3–Ru(s)": [2.02, 2.29], "C4–Ru(s)": [2.05, 2.23], "C5–Ru(s)": [2.08, 2.17], "C6–Ru(s)": [2.12, 2.15], "C7–Ru(s)": [2.15, 2.17]}, "own_bonds_Å": {"C1–C2": 1.49, "C2–C3": 1.47, "C3–C4": 1.41, "C4–C5": 1.45, "C5–C6": 1.47, "C2–C7": 1.52, "C6–C7": 1.47}, "bader_charge_e": -1.74, "bader_charges_e": {"C1": -0.48, "C2": -0.03, "C3": -0.23, "C4": -0.22, "C5": -0.23, "C6": -0.26, "C7": -0.29}, "work_function_eV": {"clean": 5.3, "with_it": 5.34}, "d_band_centre_of_the_bonded_atoms_when_clean_eV": -1.46, "largest_move_of_a_slab_atom_Å": 0.18, "wavenumbers_cm-1": "206 227 251 380 397 445 476 490 493 564 576 605 626 732 818 884 924 982 997 1050 1253", "poses_and_their_eV_above_it_on_the_structures_mesh": [["C to 3 Ru; C to 2 Ru (×6)", 0.0], ["C to 3 Ru (×7)", 0.21], ["C to 3 Ru; C to 2 Ru (×6)", 0.32], ["C to 3 Ru (×4); C to 1 Ru (×3)", 0.35], ["C to 1 Ru; C to 2 Ru (×6)", 0.4]], "structure_Å": "C1 0.00 0.00 1.37; C2 1.21 0.71 1.87; C3 0.89 2.13 1.69; C4 1.80 3.20 1.67; C5 3.23 2.95 1.67; C6 3.67 1.55 1.67; C7 2.70 0.44 1.64; Ru(s) -0.37 1.80 0.15; Ru(s) 1.16 -0.68 -0.06; Ru(s) -1.59 -0.58 0.15; Ru(s) 2.40 1.84 0.00; Ru(s) 1.09 4.27 0.07; Ru(s) 3.83 4.18 0.10; Ru(s) 5.15 1.70 0.13; Ru(s) 3.78 -0.61 0.12"}, "run_times": ["a search for a fragment's poses with the learned potential PET-MAD (71 atoms): 329 s on 16 vCPUs (Intel Xeon).", "relaxations with a learned potential, and not DFT (71 atoms): 28 s on one shared H100.", "rev-vdW-DF2 relaxation of a slab, 6 runs (64 to 71 atoms): 29 to 141 s each on 16 vCPUs (AMD EPYC, Intel Xeon).", "rev-vdW-DF2 single point on a slab, with a search for lower electronic states, 3 runs (64 to 71 atoms): 16 to 310 s each on 16 vCPUs (AMD EPYC).", "r²SCAN+rVV10 single point on a slab, with a search for lower electronic states, 2 runs (64 to 71 atoms): 130 to 147 s each on 16 vCPUs (AMD EPYC).", "optB88-vdW single point on a slab, with a search for lower electronic states, 2 runs (64 to 71 atoms): 32 to 103 s each on 16 vCPUs (AMD EPYC, Intel Xeon).", "RPBE single point on a slab, with a search for lower electronic states, 2 runs (64 to 71 atoms): 24 to 36 s each on 16 vCPUs (AMD EPYC).", "rev-vdW-DF2 force constants of an adsorbate by finite differences in the DFT code, 2 runs (71 atoms): 302 to 466 s each on 16 vCPUs (AMD EPYC, Intel Xeon)."]}